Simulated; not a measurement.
{"formula": "CaRh", "space_group": "Cmcm", "property": "orbital make-up of the electronic states", "method": {"name": "r²SCAN, with Löwdin's projections of the states", "program": "our DFT code", "known_error": "In our tests on 61 crystals, our DFT code and VASP agreed within 0.05 eV on a centre and 1 point on a share nine times in ten, but another choice of orbitals often changes a share by 10 to 60% of itself, and typically moves a centre by 0.1 eV, or by 0.3 for an early metal's d and 0.7 for a metal's p."}, "notes": ["Our DFT code projects the states on free atoms' orbitals, made orthogonal by Löwdin's method, and our own script averages over energy, so counts and shares are approximate.", "A shell's centre is the mean energy of the middle 80% of its filled states, over all its element's atoms, and its marks are the means around their 10% and 90% points. Its count includes its share of the bonds, so a formally empty shell has one too.", "Energies are from the Fermi level, and states are counted down to −12 eV. A shell may have gaps between its marks, so its centre is a mean and needn't be a level. Weight in a distant band can pull a mark far out, and the centre too.", "Densities of states are of both spins, and are converged to about 5%, except beside narrow peaks and in dips. Those at the Fermi level are averaged over about 0.1 eV, so beside a steep edge they take in its tail.", "The rest of the states lies in shells that aren't named, such as most elements' outer s, or in no orbital, as between the atoms. Most metals' empty p shells aren't projected on, so their neighbours' counts and shares take in part of that weight.", "The empty d shell of Ca is projected on for the shares, and not for the counts.", "The d shell of Ca is wide enough to take in part of the neighbours' states, so its weight at the Fermi level can be too high."], "caution": "The crystal's structure or ground state is in some doubt; see the notes after the results.", "values": {"filled_shells": {"Rh 4d": {"electrons_per_atom": 8.7, "centre_eV": -1.93, "lower_mark_eV": -3.4, "upper_mark_eV": -0.6}}, "states_at_the_fermi_level_per_eV_per_atom": 0.47, "mean_states_per_eV_per_atom_in_ranges_from_the_fermi_level": {"−1.5 to 0 eV": 1.2, "−0.3 to 0 eV": 0.52, "0 to 0.3 eV": 0.55, "0 to 1.5 eV": 0.48}, "shares_at_the_fermi_level_percent": {"Rh 4d": 63, "Ca 3d": 17, "the rest": 20}, "states_at_the_fermi_level_per_eV_per_atom_of_its_element": {"Ca 3d": 0.16, "Rh 4d": 0.59}}, "structure": {"cell": {"a": 8.618, "b": 7.109, "c": 5.362}, "sites": [["Ca", "8g", 0.184, 0.3433, 0.25], ["Rh", "4a", 0, 0, 0], ["Rh", "4c", 0, 0.6845, 0.25]], "relaxed_in": "r²SCAN", "starting_structure": "a calculated one from the Alexandria database"}, "ground_state": {"method": "r²SCAN", "program": "our DFT code", "energy_above_hull_meV_per_atom": 48, "magnetic_order": "antiferromagnetic", "kind_of_order_is_decided_in_this_method": false}, "notes_on_the_results": {"notes": ["Within 1.5 eV of the Fermi level the density of states, per eV and atom and averaged over about 0.1 eV, is highest (2.29) at −0.70 eV. It stays above half of that from −0.93 to −0.48 eV. Within 1.5 eV of the Fermi level it is lowest (0.38) at +0.75 eV.", "The remaining notes are on the crystal's structure and ground state.", "The magnetic order is undecided, since the lowest states are too close to rank with confidence. DFT often gives a metal weak moments that the real one lacks, so this one's may not be real."]}, "run_times": {"this_property": ["Our DFT code, r²SCAN single point with density of states, 2 runs (16 atoms, 140 k-points, 960-point k-mesh for the density of states, spin-polarised): 66 to 69 s each on 16 vCPUs (AMD EPYC).", "Of these, the runs added for the analysis of the shells (methods run: r²SCAN) used 18 vCPU-minutes.", "Of these, the runs added for the analysis of the Fermi level (methods run: r²SCAN) used 18 vCPU-minutes.", "A calculation may also rest on runs that weren't added for it."]}}